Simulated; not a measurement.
{"material": "Au₇In₃ with Cu on 13 of 42 Au sites and Zn on 4 of 18 In sites", "family": "alloyed compounds of solder joints and wire bonds", "design": {"compound": "Au7In3", "pad_additive": "Cu", "pad_percent": 30, "solder_additive": "Zn", "solder_percent": 20}, "formula": "Au29Cu13In14Zn4", "started_from": "a measured structure of the plain compound (Journal of the Less Common Metals, 1975; Crystallography Open Database 1510587)", "space_group_of_that_start": "P-3", "method": "r²SCAN, at 0 K, with the cell and atoms relaxed and without spin–orbit coupling", "check_against_measurements": {"summary": "For plain compounds the change of volume passed its check against diffraction, where differences between two missed by 1.6 percentage points (root mean square, 106 crystals), or 2.1 for those of Fe and Co (19). So did an additive's effect on it in alloys without Fe or Co, missing by 0.8 in 10 series. The heat was compared with calorimetry on 52 crystals, and on 11 additions, whose effects it missed by 3.7 kJ for each mole of atoms, against a bar of 2.5, and the energy above rivals is unchecked.", "properties": {"change of volume": {"bar": "missed, with an error in an additive's effect of 1.01 percentage points in alloys with Fe or Co, the only ones that missed, against a bar of 1 and 1.7 for predicting no change", "least_change_taken_as_resolved": "2.2 percentage points"}, "heat of reaction": {"bar": "missed, with an error in a change of 11 kJ for each mole of atoms, against a bar of 8 and 27 for predicting no change", "least_change_taken_as_resolved": "11.1 kJ/mol of atoms"}}}, "warnings": "The compound is in the lowest of the ordered structures that were tried, which isn't always the one that is known, and it may form only when hot or under pressure. Most measured compounds of Cu, Ni, Fe and Co give out more heat than is calculated, so a positive heat needn't mean that one doesn't form. The rivals are the elements and a list of binary compounds, calculated in the same way, with no solid solutions or ternary compounds. Phonons aren't tested.", "volume_change_on_forming_from_the_solid_elements_percent": -4.3, "heat_of_formation_kJ_per_mole_of_atoms": -14.42, "energy_above_its_rivals_kJ_per_mole_of_atoms": 1.91, "rivals_lowest_mixture_by_shares_of_the_atoms": {"Au3Zn": 0.167, "AuIn2": 0.35, "AuZn": 0.05, "CuAu": 0.433}, "largest_move_of_an_atom_on_relaxing_angstrom": 0.65, "largest_strain_of_the_cells_shape_percent": 0.7, "passes_the_test_of_stability": false, "test_of_stability": "On relaxing, no atom moves by over 0.6 Å and the cell's shape strains by at most 12%. The crystal also lies at most 5 kJ for each mole of atoms above its rivals, or, if the compound without additives already lies above its own rivals, at most 5 kJ more than that.", "volume_cubic_angstrom_per_atom": 17.271, "density_g_per_cm3": 13.472, "structure_before_relaxing": {"cell_angstrom": [[8.3251, 0.0, 0.0], [0.0, 11.9511, 0.0], [0.0, -5.9755, 10.3499]], "symbols": ["Cu", "Cu", "Cu", "Cu", "Cu", "Cu", "Au", "Au", "Au", "Au", "Au", "Au", "Au", "Au", "Au", "Au", "Au", "Cu", "Au", "Au", "Au", "Au", "Au", "Au", "Cu", "Cu", "Cu", "Cu", "Cu", "Cu", "Au", "Au", "Au", "Au", "Au", "Au", "Au", "Au", "Au", "Au", "Au", "Au", "In", "In", "In", "In", "In", "In", "In", "In", "In", "In", "In", "In", "Zn", "Zn", "In", "Zn", "In", "Zn"], "fractional_positions": [[0.0, 0.0, 0.0], [0.5, 0.0, 0.0], [0.175, 0.33333, 0.66667], [0.825, 0.66667, 0.33333], [0.688, 0.33333, 0.66667], [0.312, 0.66667, 0.33333], [0.425, 0.013, 0.233], [0.575, 0.987, 0.767], [0.425, 0.767, 0.78], [0.575, 0.233, 0.22], [0.425, 0.22, 0.987], [0.575, 0.78, 0.013], [0.083, 0.037, 0.244], [0.917, 0.963, 0.756], [0.083, 0.756, 0.793], [0.917, 0.244, 0.207], [0.083, 0.207, 0.963], [0.917, 0.793, 0.037], [0.629, 0.087, 0.445], [0.371, 0.913, 0.555], [0.629, 0.555, 0.642], [0.371, 0.445, 0.358], [0.629, 0.358, 0.913], [0.371, 0.642, 0.087], [0.294, 0.108, 0.471], [0.706, 0.892, 0.529], [0.294, 0.529, 0.637], [0.706, 0.471, 0.363], [0.294, 0.363, 0.892], [0.706, 0.637, 0.108], [0.126, 0.108, 0.686], [0.874, 0.892, 0.314], [0.126, 0.314, 0.422], [0.874, 0.686, 0.578], [0.126, 0.578, 0.892], [0.874, 0.422, 0.108], [0.794, 0.139, 0.704], [0.206, 0.861, 0.296], [0.794, 0.296, 0.435], [0.206, 0.704, 0.565], [0.794, 0.565, 0.861], [0.206, 0.435, 0.139], [0.754, 0.022, 0.186], [0.246, 0.978, 0.814], [0.754, 0.814, 0.836], [0.246, 0.186, 0.164], [0.754, 0.164, 0.978], [0.246, 0.836, 0.022], [0.956, 0.14, 0.498], [0.044, 0.86, 0.502], [0.956, 0.502, 0.642], [0.044, 0.498, 0.358], [0.956, 0.358, 0.86], [0.044, 0.642, 0.14], [0.457, 0.167, 0.694], [0.543, 0.833, 0.306], [0.457, 0.306, 0.473], [0.543, 0.694, 0.527], [0.457, 0.527, 0.833], [0.543, 0.473, 0.167]]}, "structure_after_relaxing": {"cell_angstrom": [[8.3982, -0.006, 0.0018], [-0.0085, 11.9215, -0.0124], [0.0065, -5.9714, 10.3567]], "symbols": ["Cu", "Cu", "Cu", "Cu", "Cu", "Cu", "Au", "Au", "Au", "Au", "Au", "Au", "Au", "Au", "Au", "Au", "Au", "Cu", "Au", "Au", "Au", "Au", "Au", "Au", "Cu", "Cu", "Cu", "Cu", "Cu", "Cu", "Au", "Au", "Au", "Au", "Au", "Au", "Au", "Au", "Au", "Au", "Au", "Au", "In", "In", "In", "In", "In", "In", "In", "In", "In", "In", "In", "In", "Zn", "Zn", "In", "Zn", "In", "Zn"], "fractional_positions": [[-0.00148, -0.00334, -0.00165], [0.49782, -0.00124, 8e-05], [0.22755, 0.33335, 0.66758], [0.7476, 0.66558, 0.33439], [0.69876, 0.33848, 0.67228], [0.33798, 0.66654, 0.3337], [0.4177, 0.00065, 0.23409], [0.58235, 0.99707, 0.76865], [0.42158, 0.77226, 0.76898], [0.58123, 0.22833, 0.22533], [0.42004, 0.23173, 1.00479], [0.5929, 0.77693, 0.00751], [0.0692, -0.00548, 0.21579], [0.92807, 0.98887, 0.77386], [0.07557, 0.77024, 0.7852], [0.9263, 0.2262, 0.21367], [0.07707, 0.21976, 0.99149], [0.92829, 0.78778, 0.00372], [0.61289, 0.08177, 0.45247], [0.38811, 0.90904, 0.5495], [0.61609, 0.55408, 0.63672], [0.38614, 0.45159, 0.34979], [0.61754, 0.35169, 0.905], [0.38532, 0.65296, 0.101], [0.29269, 0.11373, 0.47263], [0.70439, 0.87945, 0.53064], [0.28397, 0.53769, 0.65518], [0.70425, 0.46664, 0.34589], [0.29195, 0.3383, 0.87656], [0.70015, 0.654, 0.12606], [0.15181, 0.1199, 0.6771], [0.84722, 0.87415, 0.32065], [0.13861, 0.32655, 0.44488], [0.84797, 0.67749, 0.55272], [0.1418, 0.56086, 0.88197], [0.84656, 0.44751, 0.12302], [0.78236, 0.12822, 0.6739], [0.21635, 0.86597, 0.32655], [0.78743, 0.32367, 0.45398], [0.21955, 0.67536, 0.54238], [0.79708, 0.55666, 0.8855], [0.21735, 0.46213, 0.12862], [0.74492, 0.00503, 0.18283], [0.25803, 0.99713, 0.81841], [0.74724, 0.81762, 0.825], [0.25361, 0.17845, 0.17867], [0.74544, 0.17722, 0.99303], [0.25849, 0.82242, 0.00328], [0.96714, 0.1391, 0.48358], [0.032, 0.855, 0.51299], [0.95884, 0.5145, 0.65955], [0.03387, 0.49006, 0.34008], [0.96592, 0.34075, 0.8538], [0.02681, 0.66015, 0.13865], [0.4642, 0.17426, 0.6845], [0.53733, 0.82675, 0.31966], [0.46056, 0.31187, 0.48609], [0.53689, 0.68494, 0.50976], [0.46595, 0.51392, 0.83018], [0.53657, 0.48764, 0.1678]]}, "additives_sites": "One ordered arrangement, the lowest that the learned potential PET-MAD found on relaxing candidates. It also gave the starting volume.", "run_times": ["search of arrangements with the learned potential PET-MAD (60 atoms): 2,831 s on 16 vCPUs (AMD EPYC).", "r²SCAN relaxation of the cell (60 atoms): 5,466 s on 16 vCPUs (Intel Xeon).", "r²SCAN relaxation of the cell, 7 runs (60 atoms): 4,861 to 5,559 s each on 60 vCPUs (Intel Xeon).", "r²SCAN bands in the DFT code (60 atoms): 293 s on 60 vCPUs (Intel Xeon)."]}